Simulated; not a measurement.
{"formula": "Ti8CuC4", "space_group": "C2/m", "property": "orbital make-up of the electronic states", "method": {"name": "r²SCAN, with Löwdin's projections of the states", "program": "our DFT code", "known_error": "In our tests on 61 crystals, our DFT code and VASP agreed within 0.05 eV on a centre and 1 point on a share nine times in ten, but another choice of orbitals often changes a share by 10 to 60% of itself, and typically moves a centre by 0.1 eV, or by 0.3 for an early metal's d and 0.7 for a metal's p."}, "notes": ["Our DFT code projects the states on free atoms' orbitals, made orthogonal by Löwdin's method, and our own script averages over energy, so counts and shares are approximate.", "A shell's centre is the mean energy of the middle 80% of its filled states, over all its element's atoms, and its marks are the means around their 10% and 90% points. Its count includes its share of the bonds, so a formally empty shell has one too.", "Energies are from the Fermi level, and states are counted down to −12 eV, or −17 for Ti 3d and C 2p. A shell may have gaps between its marks, so its centre is a mean and needn't be a level. Weight in a distant band can pull a mark far out, and the centre too.", "Densities of states are of both spins, and are converged to about 5%, except beside narrow peaks and in dips. Those at the Fermi level are averaged over about 0.1 eV, so beside a steep edge they take in its tail.", "The rest of the states lies in shells that aren't named, such as most elements' outer s, or in no orbital, as between the atoms. Most metals' empty p shells aren't projected on, so their neighbours' counts and shares take in part of that weight."], "structure": {"cell": {"a": 14.686, "b": 3.084, "c": 10.095, "beta": 131.61}, "sites": [["Ti", "4i", 0.0424, 0, 0.7286], ["Ti", "4i", 0.3031, 0, 0.9388], ["Ti", "4i", 0.3409, 0, 0.6667], ["Ti", "4i", 0.3614, 0, 0.4046], ["Cu", "2a", 0, 0, 0], ["C", "4i", 0.1489, 0, 0.4644], ["C", "4i", 0.3294, 0, 0.1692]], "relaxed_in": "r²SCAN", "starting_structure": "a calculated one from the Alexandria database"}, "values": {"filled_shells": {"Ti 3d": {"electrons_per_atom": 2.8, "centre_eV": -2.05, "lower_mark_eV": -6.0, "upper_mark_eV": -0.3}, "Cu 3d": {"electrons_per_atom": 9.7, "centre_eV": -2.65, "lower_mark_eV": -3.0, "upper_mark_eV": -2.2}, "C 2p": {"electrons_per_atom": 3.4, "centre_eV": -3.51, "lower_mark_eV": -4.9, "upper_mark_eV": -2.3}}, "states_at_the_fermi_level_per_eV_per_atom": 0.58, "mean_states_per_eV_per_atom_in_ranges_from_the_fermi_level": {"−1.5 to 0 eV": 0.74, "−0.3 to 0 eV": 0.64, "0 to 0.3 eV": 0.66, "0 to 1.5 eV": 0.65}, "shares_at_the_fermi_level_percent": {"Ti 3d": 83, "C 2p": 3, "Cu 3d": 1, "the rest": 12}, "states_at_the_fermi_level_per_eV_per_atom_of_its_element": {"Ti 3d": 0.78, "Cu 3d": 0.11, "C 2p": 0.057}}, "ground_state": {"method": "r²SCAN", "program": "our DFT code", "energy_above_hull_meV_per_atom": 84, "magnetic_order": "none"}, "notes_on_the_results": {"notes": ["Within 1.5 eV of the Fermi level the density of states, per eV and atom and averaged over about 0.1 eV, is highest (0.96) at −0.90 eV. Within 1.5 eV of the Fermi level it is lowest (0.29) at the lower end of that range."]}, "run_times": {"this_property": ["Our DFT code, r²SCAN single point with density of states (13 atoms, 12×12×12 k-mesh, 22×22×22 k-mesh for the density of states): 4.0 min on 16 vCPUs (AMD EPYC)."]}}